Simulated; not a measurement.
{"formula": "LaIrAl2", "space_group": "Cmcm", "property": "optical response and colour of a metal", "method": {"name": "r²SCAN", "program": "dft", "known_error": "In our tests on 21 metals, its reflectance near 633 nm missed the measured one by 4 percentage points in the median, but by 19 to 28 in copper, TiN and AuAl₂, and in an earlier test by 38 in VN."}, "notes": ["The spectrum is that of independent particles, without local fields or spin–orbit coupling. The free electrons' damping isn't calculated, but taken as 0.1 eV. The transitions between bands are smeared by 0.1 eV, and their lifetimes, which would smooth peaks and dips, are left out.", "A reflectance is a flat surface's at normal incidence, and the colour is that of its mirror reflection in daylight. They and ε are means over polarisations. The film is free-standing and has that mean ε, and the sunlight is AM1.5G. The sphere is far smaller than the wavelength, and a value for a range is a mean over photon energy.", "r²SCAN misplaces the f levels of La, so the transitions from or to them are unreliable.", "The lowest plasmon is taken as the first energy at which ε₁ rises through zero with an ε₂ under 2, or under 5 if that zero is sharp. The strongest peak of energy loss can lie far higher. Over 8 eV ε₁ often grazes zero, so the plasmon can be many eV wide, and another zero could have counted. Its energy hasn't been tested against measurement."], "structure": {"cell": {"a": 4.236, "b": 10.854, "c": 7.287}, "sites": [["La", "4c", 0, 0.0547, 0.25], ["Ir", "4c", 0, 0.7855, 0.25], ["Al", "8f", 0, 0.327, 0.0586]], "relaxed_in": "r²SCAN", "starting_structure": "a calculated one from the Alexandria database"}, "values": {"unscreened_plasma_energy_of_free_electrons_eV": 3.7, "least_unscreened_plasma_energy_over_polarisations_eV": 3.18, "polarisation_of_plasmon_and_onset": "along a", "lowest_plasmon_eV": 14.39, "interband_onset_eV": null, "reflectance_percent": {"450 nm": 47, "550 nm": 51, "633 nm": 53, "650 nm": 53}, "permittivity_at_633_nm": {"ε1": -1.9, "ε2": 17}, "interband_ε2": {"0.5 eV": 55, "0.75 eV": 38, "1 eV": 29, "1.25 eV": 25, "1.5 eV": 23, "2 eV": 16, "3 eV": 13, "5 eV": 6.7}, "plasmonic_quality_−ε1/ε2_at_633_nm": 0.11, "colour_CIELAB": {"L*": 76, "a*": 2, "b*": 4, "C*": 5}, "sunlight_absorbed_by_an_opaque_piece_percent": 44, "daylight_through_a_10_nm_film_percent": 31, "width_of_hyperbolic_range_eV": 0.0, "absorption_of_a_small_sphere_in_water_um2_per_um3": {"400 to 700 nm": 18, "700 to 1350 nm": 6.2}, "mean_interband_ε2_from_800_to_2500_nm": 32}, "ground_state": {"method": "r²SCAN", "program": "dft", "energy_above_hull_meV_per_atom": 0, "magnetic_order": "none"}, "notes_on_the_results": {"notes": ["The free electrons' plasma energy is 3.70 eV (4.1 along a, 3.2 along b and 3.8 along c). The plasmon is given for light polarised along a, where the crystal conducts best. That polarisation's ε₁ first rises through zero at 1.15 eV, but with an ε₂ of 24 that is too damped to count as a plasmon. The lowest zero that is sharp, or has little loss, is the plasmon at 14.39 eV.", "For light polarised along a, the ε₂ of the transitions between bands is already over 1 at 0.3 eV, the lowest energy that is looked at, so no onset is given. A clear window, in which it stays under 1 just above the plasmon, is looked for only where the plasmon lies under 5 eV.", "At 633 nm, by axis, ε is −4.8 + 20i along a, 1.1 + 14i along b and −2.1 + 16i along c. Depending on the polarisation, it reflects 59% along a, 47% along b and 53% along c, a contrast of 12 points.", "The absorption of a small sphere of it in water has no strong, clear peak between 0.5 and 5 eV, but rises to 58 μm² per μm³ by 5 eV. The sphere's plasmon needs ε₁ near −3.5 and a small ε₂.", "From 1.77 eV to 3.23 eV, ε₁ is negative for one polarisation and positive for another, and that is the widest of several such stretches. But to count as hyperbolic it has to be larger in size than ε₂ in both, and no such range is 0.05 eV wide. Within that stretch it comes nearest at 2.49 eV, where ε is −3.0 + 11i along a, 3.7 + 13i along b and 1.8 + 12i along c."]}, "run_times": {"this_property": ["r²SCAN single point with independent-particle optics (8 atoms, 320 k-points, 83 empty bands): 35 min on 4 vCPUs (AMD EPYC)."]}}